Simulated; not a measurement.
{"formula": "Zr4InC2Te", "space_group": "P-6m2", "property": "Bader charges", "method": {"name": "r²SCAN, with Bader's analysis of the density", "program": "our DFT code", "known_error": "In our tests on over 100 crystals, our DFT code's and VASP's mean charges of an element differed by 0.01 e in the median, and by about 0.3 e at most, in perchlorates, where our DFT code's match a calculation with all the electrons."}, "notes": ["Sites are numbered by element in the order of the structure's list, and are given only where an element's atoms differ by 0.05 e or more.", "A Bader charge is not an oxidation state: in a salt it's usually smaller, and in an alloy it also counts how the atoms share the space.", "Our own script averages the atoms' charges, and gives any maximum of the density on a bond between two like atoms of a non-metal or metalloid to those atoms.", "Electrons between the atoms, as in an electride, count as an atom's unless the density has a maximum there.", "The values leave out spin–orbit coupling."], "structure": {"cell": {"a": 3.459, "c": 14.153}, "sites": [["Zr", "2g", 0, 0, 0.3467], ["Zr", "2h", "1/3", "2/3", 0.1753], ["In", "1a", 0, 0, 0], ["C", "2i", "2/3", "1/3", 0.2598], ["Te", "1d", "1/3", "2/3", 0.5]], "relaxed_in": "r²SCAN", "starting_structure": "a calculated one from the Open Quantum Materials Database"}, "values": {"mean_charges_e": {"Zr": 1.64, "In": -0.96, "C": -2.24, "Te": -1.14}, "charges_of_unlike_sites_e": {"Zr1": 1.67, "Zr2": 1.62}, "mean_basin_volumes_Å3": {"Zr": 14.2, "In": 30.6, "C": 15.6, "Te": 27.9}}, "ground_state": {"method": "r²SCAN", "program": "our DFT code", "energy_above_hull_meV_per_atom": 29, "magnetic_order": "none"}, "run_times": {"this_property": ["Our DFT code, r²SCAN single point with Bader charges (8 atoms, 784 k-points): 21 s on 4 vCPUs (AMD EPYC)."]}}